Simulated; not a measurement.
{"formula": "Sr2Zn5Ge", "space_group": "Cmcm", "property": "relaxed structure and formation energy", "method": {"name": "r²SCAN", "program": "dft", "known_error": "On alloys and other crystals with few anions or none in our tests, it missed measured formation enthalpies by 0.05 eV per atom and volumes by 1.5% on average. Its competing phases and elements may have used any of our builds. Put on one zero, their energies agreed within 0.13 meV per atom in nine of ten, but about one magnetic run in fifty ended in another state."}, "notes": ["A learned potential took the relaxation's first steps, and DFT finished it. No distortion of lower symmetry was looked for, except any that an order of spins or orbitals brings, so the crystal may be unstable against one.", "The hull is built from a list of measured and predicted phases of these elements, in the same method. Most of those were relaxed by a learned potential and then loosely by DFT, which in a few left the potential's cell as it was.", "The states at the Fermi level are averaged over about 0.1 eV.", "A label such as Sr1 counts that element's sites, in the structure's order.", "The formation energy is relative to fcc Sr (ferromagnetic in r²SCAN, unlike the real metal; the moments lower that metal by about 8 meV per Sr atom), hcp Zn and diamond Ge.", "Our list of phases has no other structure of this formula, so none was compared."], "caution": "Some of these results are doubtful; see the notes after them.", "structure": {"cell": {"a": 4.588, "b": 16.39, "c": 9.015}, "sites": [["Sr", "4a", 0, 0, 0], ["Sr", "4c", 0, 0.2027, 0.25], ["Zn", "4c", 0, 0.4053, 0.25], ["Zn", "8f", 0, 0.1853, 0.6096], ["Zn", "8f", 0, 0.3482, 0.5153], ["Ge", "4c", 0, 0.5612, 0.25]], "relaxed_in": "r²SCAN", "before_relaxation": {"source": "a calculated one from the Alexandria database", "space_group": "Cmcm", "cell": {"a": 4.646, "b": 16.555, "c": 9.09}, "sites": [["Sr", "4a", 0, 0, 0], ["Sr", "4c", 0, 0.202, 0.25], ["Zn", "4c", 0, 0.4053, 0.25], ["Zn", "8f", 0, 0.1863, 0.6087], ["Zn", "8f", 0, 0.3489, 0.517], ["Ge", "4c", 0, 0.56, 0.25]]}}, "values": {"formation_energy_eV_per_atom": -0.331, "energy_above_hull_meV_per_atom": 69, "cohesive_energy_eV_per_atom": 2.18, "band_gap_eV": 0.0, "states_at_fermi_level_per_eV_per_atom": 0.58, "unenhanced_sommerfeld_coefficient_mJ_per_K2_per_mol_of_atoms": 1.36, "density_g_per_cm3": 5.63, "volume_Å3_per_atom": 21.18, "magnetic_order": "ferromagnetic", "kind_of_order_is_decided_in_this_method": false, "net_moment_μB_per_formula_unit": 0.38, "dimensions_of_bonding": 3, "is_polar": false, "nearest_neighbours_Å": {"Zn–Zn": 2.53, "Zn–Ge": 2.56, "Sr–Zn": 3.19}, "neighbours": {"Sr1": "10 Zn (2 at 3.19, 4 at 3.39 and 4 at 3.57 Å) and 4 Ge at 3.37 Å", "Sr2": "13 Zn at 3.20 to 3.38 Å and 2 Ge at 3.26 Å", "Zn1": "1 Ge at 2.56 Å, 6 Zn (2 at 2.57 and 4 at 3.01 Å) and 5 Sr (1 at 3.32 and 4 at 3.57 Å)", "Zn2": "6 Zn at 2.53 to 3.01 Å and 4 Sr (1 at 3.19, 2 at 3.20 and 1 at 3.25 Å)", "Zn3": "4 Zn (1 at 2.57, 2 at 2.61 and 1 at 2.80 Å), 1 Ge at 2.58 Å and 5 Sr (2 at 3.23, 1 at 3.38 and 2 at 3.39 Å)", "Ge": "3 Zn (1 at 2.56 and 2 at 2.58 Å) and 6 Sr (2 at 3.26 and 4 at 3.37 Å)"}, "lowest_mixture_of_other_formulas": [{"formula": "SrZn5", "space_group": "Pnma", "share_of_atoms": 0.625, "formation_energy_eV_per_atom": -0.26, "structure_is_from": "the Materials Project"}, {"formula": "SrZnGe", "space_group": "P6_3/mmc", "share_of_atoms": 0.312, "formation_energy_eV_per_atom": -0.63, "structure_is_by_analogy": true}, {"formula": "Sr2Ge", "space_group": "Pnma", "share_of_atoms": 0.062, "formation_energy_eV_per_atom": -0.649, "structure_is_from": "the Materials Project"}], "energy_above_that_mixture_meV_per_atom": 69}, "notes_on_the_results": {"notes": ["The magnetic order is undecided, since no order with opposed spins was tried. DFT often gives a metal weak moments that the real one lacks, so this one's may not be real."]}, "run_times": {"relaxation_and_ground_state": ["The learned potential PET-MAD, first guess at the structure, which DFT may not use (16 atoms): 13 s on 4 vCPUs (Intel Xeon).", "r²SCAN single point, 2 runs (16 atoms): 18 s (120 k-points, light settings) and 25 s (45 k-points, spin-polarised) on 4 vCPUs (AMD EPYC).", "r²SCAN single point, 4 runs (16 atoms, spin-polarised): from 12 s (120 k-points, light settings) to 36 s (270 k-points) on 16 vCPUs (AMD EPYC), summing to 74 s.", "r²SCAN relaxation, 2 runs (16 atoms, spin-polarised): 32 s (108 k-points, 5 steps) and 46 s (270 k-points, 4 steps) on 16 vCPUs (AMD EPYC).", "r²SCAN single point with band energies (16 atoms, 270 k-points, bands at 142 k-points, spin-polarised): 93 s on 16 vCPUs (AMD EPYC).", "Together these used 69 vCPU-minutes."]}}